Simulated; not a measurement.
{"formula": "Ti4PdCu", "space_group": "Cmmm", "property": "optical response and colour of a metal", "method": {"name": "r²SCAN", "program": "dft", "known_error": "In our tests on 21 metals, its reflectance near 633 nm missed the measured one by 4 percentage points in the median, but by 19 to 28 in copper, TiN and AuAl₂, and in an earlier test by 38 in VN."}, "notes": ["The spectrum is that of independent particles, without local fields or spin–orbit coupling. The free electrons' damping isn't calculated, but taken as 0.1 eV. The transitions between bands are smeared by 0.1 eV, and their lifetimes, which would smooth peaks and dips, are left out.", "A reflectance is a flat surface's at normal incidence, and the colour is that of its mirror reflection in daylight. They and ε are means over polarisations. The film is free-standing and has that mean ε, and the sunlight is AM1.5G. The sphere is far smaller than the wavelength, and a value for a range is a mean over photon energy.", "The lowest plasmon is taken as the first energy at which ε₁ rises through zero with an ε₂ under 2, or under 5 if that zero is sharp. The strongest peak of energy loss can lie far higher. Over 8 eV ε₁ often grazes zero, so the plasmon can be many eV wide, and another zero could have counted. Its energy hasn't been tested against measurement."], "values": {"unscreened_plasma_energy_of_free_electrons_eV": 3.61, "least_unscreened_plasma_energy_over_polarisations_eV": 3.42, "polarisation_of_plasmon_and_onset": "along b", "lowest_plasmon_eV": 13.85, "interband_onset_eV": null, "reflectance_percent": {"450 nm": 60, "550 nm": 63, "633 nm": 61, "650 nm": 62}, "permittivity_at_633_nm": {"ε1": -3.6, "ε2": 28}, "interband_ε2": {"0.5 eV": 53, "0.75 eV": 43, "1 eV": 31, "1.25 eV": 32, "1.5 eV": 39, "2 eV": 28, "3 eV": 11, "5 eV": 8.0}, "plasmonic_quality_−ε1/ε2_at_633_nm": 0.13, "colour_CIELAB": {"L*": 83, "a*": -2, "b*": 3, "C*": 3}, "sunlight_absorbed_by_an_opaque_piece_percent": 39, "daylight_through_a_10_nm_film_percent": 17, "width_of_hyperbolic_range_eV": 0.0, "absorption_of_a_small_sphere_in_water_um2_per_um3": {"400 to 700 nm": 15, "700 to 1350 nm": 3.6}, "mean_interband_ε2_from_800_to_2500_nm": 38}, "structure": {"cell": {"a": 4.138, "b": 10.972, "c": 4.136}, "sites": [["Ti", "4i", 0, 0.337, 0], ["Ti", "4j", 0, 0.1645, 0.5], ["Pd", "2a", 0, 0, 0], ["Cu", "2c", 0.5, 0, 0.5]], "relaxed_in": "r²SCAN", "starting_structure": "a calculated one from the Open Quantum Materials Database"}, "ground_state": {"method": "r²SCAN", "program": "dft", "energy_above_hull_meV_per_atom": 10, "magnetic_order": "none"}, "notes_on_the_results": {"notes": ["The free electrons' plasma energy is 3.61 eV (3.6 along a, 3.8 along b and 3.4 along c). The plasmon is given for light polarised along b, where the crystal conducts best. That polarisation's ε₁ first rises through zero at 1.03 eV, but with an ε₂ of 32 that is too damped to count as a plasmon. The lowest zero that is sharp, or has little loss, is the plasmon at 13.85 eV.", "Up to 8 eV, the mean ε₂ of the transitions between bands has local peaks of 39 at 1.5 eV and 16 at 3.7 eV. For light polarised along b, the ε₂ of the transitions between bands is already over 1 at 0.3 eV, the lowest energy that is looked at, so no onset is given. A clear window, in which it stays under 1 just above the plasmon, is looked for only where the plasmon lies under 5 eV.", "Between 0.5 and 5 eV, a small sphere of it in water absorbs with its most prominent peak at 3.12 eV, where its cross-section for each volume is 29 μm² per μm³ and ε is 0.30 + 8.4i for the polarisation that absorbs most. By 5 eV that cross-section has risen further, to 67. The sphere's plasmon needs ε₁ near −3.5 and a small ε₂.", "From 3.57 eV to 4.07 eV, ε₁ is negative for one polarisation and positive for another, and that is the widest of several such stretches. But to count as hyperbolic it has to be larger in size than ε₂ in both, and no such range is 0.05 eV wide. Within that stretch it comes nearest at 3.74 eV, where ε is −4.6 + 16i along a, 4.0 + 14i along b and −3.8 + 16i along c."]}, "run_times": {"this_property": ["r²SCAN single point with independent-particle optics (6 atoms, 672 k-points, 336-point k-mesh for the optics, 98 bands, k·p interpolation between the k-points): 76 s on 4 vCPUs (AMD EPYC)."]}}